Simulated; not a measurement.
{"formula": "ScMg4Ag5", "space_group": "P4/mmm", "property": "relaxed structure and formation energy", "method": {"name": "r²SCAN", "program": "dft", "known_error": "On alloys and other crystals with few anions or none in our tests, it missed measured formation enthalpies by 0.05 eV per atom and volumes by 1.5% on average. Its competing phases and elements may have used any of our builds. Put on one zero, their energies agreed within 0.13 meV per atom in nine of ten, but about one magnetic run in fifty ended in another state."}, "notes": ["A learned potential took the relaxation's first steps, and DFT finished it. No distortion of lower symmetry was looked for, except any that an order of spins or orbitals brings, so the crystal may be unstable against one.", "The hull is built from a list of measured and predicted phases of these elements, in the same method. Most of those were relaxed by a learned potential and then loosely by DFT, which in a few left the potential's cell as it was.", "In our tests the cohesive energies of 22 transition metals missed by 0.4 eV per atom on average, and a compound carries its elements' errors in proportion.", "The states at the Fermi level are averaged over about 0.1 eV.", "A label such as Mg1 counts that element's sites, in the structure's order.", "The formation energy is relative to hcp Sc (ferromagnetic in r²SCAN, unlike the real metal; the moments lower that metal by about 40 meV per Sc atom), hcp Mg and fcc Ag.", "Our list of phases has no other structure of this formula, so none was compared."], "values": {"formation_energy_eV_per_atom": -0.221, "energy_above_hull_meV_per_atom": 11, "cohesive_energy_eV_per_atom": 2.74, "band_gap_eV": 0.0, "states_at_fermi_level_per_eV_per_atom": 0.37, "unenhanced_sommerfeld_coefficient_mJ_per_K2_per_mol_of_atoms": 0.88, "density_g_per_cm3": 6.14, "volume_Å3_per_atom": 18.44, "magnetic_order": "none", "dimensions_of_bonding": 3, "is_polar": false, "nearest_neighbours_Å": {"Mg–Ag": 2.86, "Sc–Ag": 2.94}, "neighbours": {"Sc": "8 Ag at 2.94 Å and 4 Sc at 3.32 Å", "Mg1": "8 Ag (4 at 2.87 and 4 at 2.88 Å) and 5 Mg (1 at 3.31 and 4 at 3.32 Å)", "Mg2": "8 Ag at 2.86 Å and 6 Mg (1 at 3.28, 1 at 3.31 and 4 at 3.32 Å)", "Ag1": "8 Mg at 2.86 Å and 6 Ag (2 at 3.27 and 4 at 3.32 Å)", "Ag2": "4 Mg at 2.87 Å, 4 Sc at 2.94 Å and 5 Ag (4 at 3.32 and 1 at 3.33 Å)", "Ag3": "8 Mg (4 at 2.86 and 4 at 2.88 Å) and 6 Ag (1 at 3.27, 4 at 3.32 and 1 at 3.33 Å)"}, "shortest_distances_of_other_pairs_Å": {"Sc–Mg": 3.43}, "lowest_mixture_of_other_formulas": [{"formula": "MgAg", "space_group": "Pm-3m", "share_of_atoms": 0.6, "formation_energy_eV_per_atom": -0.211, "structure_is_from": "the Materials Project"}, {"formula": "ScMgAg2", "space_group": "Fm-3m", "share_of_atoms": 0.4, "formation_energy_eV_per_atom": -0.263, "structure_is_from": "the Materials Project"}], "energy_above_that_mixture_meV_per_atom": 11}, "structure": {"cell": {"a": 3.316, "c": 16.764}, "sites": [["Sc", "1a", 0, 0, 0], ["Mg", "2g", 0, 0, 0.2048], ["Mg", "2g", 0, 0, 0.4022], ["Ag", "1d", 0.5, 0.5, 0.5], ["Ag", "2h", 0.5, 0.5, 0.1061], ["Ag", "2h", 0.5, 0.5, 0.3049]], "relaxed_in": "r²SCAN", "before_relaxation": {"source": "a calculated one from the Alexandria database", "space_group": "P4/mmm", "cell": {"a": 3.374, "c": 16.584}, "sites": [["Sc", "1a", 0, 0, 0], ["Mg", "2g", 0, 0, 0.2042], ["Mg", "2g", 0, 0, 0.4018], ["Ag", "1d", 0.5, 0.5, 0.5], ["Ag", "2h", 0.5, 0.5, 0.1055], ["Ag", "2h", 0.5, 0.5, 0.3041]]}}, "notes_on_the_results": {"notes": ["The relaxed crystal is itself among the listed phases, one from Alexandria.", "No lower state came from starting with parallel or opposed spins."]}, "run_times": {"relaxation_and_ground_state": ["The learned potential PET-MAD, first guess at the structure, which DFT may not use (10 atoms): 11 s on 4 vCPUs (AMD EPYC).", "r²SCAN single point, 6 runs (10 atoms): from 10 s (256 k-points, light settings) to 18 s (256 k-points, spin-polarised, light settings) on 4 vCPUs (AMD EPYC), summing to 89 s.", "r²SCAN single point, 4 runs (20 atoms, 128 k-points, spin-polarised, light settings): 12 to 15 s each on 16 vCPUs (AMD EPYC), summing to 52 s.", "r²SCAN relaxation, 2 runs (10 atoms, 4 steps): 8 s (484 k-points) and 9 s (256 k-points) on 16 vCPUs (AMD EPYC).", "r²SCAN single point with band energies (10 atoms, 288 k-points, bands at 141 k-points): 9 s on 16 vCPUs (AMD EPYC).", "Together these used 27 vCPU-minutes."]}}